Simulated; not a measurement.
{"formula": "AuIn2S3Cl", "space_group": "R-3m", "property": "effective masses", "method": {"name": "r²SCAN without spin–orbit coupling or phonons, as the bare bands' conductivity masses, averaged over each edge's carriers at 300 K", "program": "The DFT code and BoltzTraP2 26.3.1"}, "notes": ["A carrier's mass is the harmonic mean over directions.", "The distance to the next band is the least at one k-point, among the states within 0.1 eV of the edge.", "Spin–orbit coupling on its heavy atoms can change the masses markedly.", "Coordinates of k are in the reciprocal axes of the conventional cell."], "caution": "Some of these results are doubtful; see the notes after them.", "values": {"electron_mass_mₑ": 0.12, "electron_masses_by_direction_mₑ": {"in the ab plane": 0.092, "along c": 0.33}, "electron_density_of_states_mass_mₑ": 0.13, "effective_density_of_conduction_states_at_300_K_per_cm3": 1.2e+18, "conduction_bottom_at": "Γ", "distance_to_the_next_conduction_band_eV": 0.7, "hole_mass_mₑ": 1.2, "hole_masses_by_direction_mₑ": {"in the ab plane": 0.84, "along c": 15}, "hole_density_of_states_mass_mₑ": 9.0, "effective_density_of_valence_states_at_300_K_per_cm3": 6.8e+20, "valence_top_at": "zone-boundary point k = (0.5, 0, 0.5)", "distance_to_the_next_valence_band_eV": 0.0}, "structure": {"cell": {"a": 7.727, "c": 18.893}, "sites": [["Au", "6c", 0, 0, 0.4199], ["In", "3a", 0, 0, 0], ["In", "9d", 0.5, 0, 0.5], ["S", "18h", 0.1523, 0.8477, 0.09], ["Cl", "6c", 0, 0, 0.2508]], "relaxed_in": "r²SCAN", "starting_structure": "a calculated one, made by putting other elements into a structure from the Materials Project or the Crystallography Open Database and relaxing it with the learned potential PET-OMat"}, "ground_state": {"method": "r²SCAN", "program": "dft", "energy_above_hull_meV_per_atom": 48, "magnetic_order": "none"}, "notes_on_the_results": {"notes": ["HSE06 puts the valence top at Γ, so the holes' masses may differ from these.", "The gap of these bands, 0.54 eV, is well under HSE06's with spin–orbit coupling, 0.97, so a light band's mass is probably too light.", "The remaining notes are on the crystal's structure and ground state.", "In our tests on compounds of Rh, Ir, Pd, Pt or Au with oxygen or a halogen, so narrow a gap in r²SCAN was typically 45 to 65% narrower than HSE06's, which may itself be too wide."], "on_the_method": {"known_error": "These bands' gap is far from HSE06's, which our tests don't cover, and a light band's mass can then be off by a factor of two or more."}}, "run_times": {"this_property": ["r²SCAN single point with band energies, 2 runs (14 atoms, 4×4×4 k-mesh): 9 s (bands at 1 k-point) and 21 s (bands at 28 k-points) on 4 vCPUs (Intel Xeon).", "r²SCAN single point with band energies, 5 runs (14 atoms, 4×4×4 k-mesh): from 14 s (bands at 236 k-points) to 21 s (bands at 320 k-points) on 16 vCPUs (Intel Xeon), summing to 90 s.", "BoltzTraP2, band interpolation and Boltzmann transport (14 atoms, 5 bands, 654 irreducible k-points): 18 s on 4 vCPUs (Intel Xeon).", "Together these used 27 vCPU-minutes."]}}